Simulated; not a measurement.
{"formula": "K4UNp3S8", "space_group": "R-3m", "property": "band gap", "method": {"name": "HSE06, without phonons or spin–orbit coupling", "program": "dft", "known_error": "We have no test on such magnets, and in our tests on four magnetic dioxides of actinides HSE06 missed the measured gap by 0.3 eV on average."}, "notes": ["Whether the gap is direct is left open, since the calculated cell is nearly 4 copies of a smaller one, whose bands it folds together.", "HSE06 with spin–orbit coupling isn't set up here for magnets.", "Spin–orbit coupling, which is left out, splits a partly filled f shell, and may change this gap markedly.", "The remaining notes are on the crystal's structure and ground state.", "A partly filled 5f shell has several states in r²SCAN, and a calculation can end in one that is up to 0.1 eV per atom above the lowest, with another gap and another ranking of the magnetic orders.", "The ground state's moments on uranium and neptunium are the spins alone, without the orbital moments that spin–orbit coupling brings. The real moments on uranium and neptunium, and their order, may be quite different, or they may vanish.", "r²SCAN puts the filled 5f levels of uranium and neptunium too high and the empty ones too low, which can close a gap, and then makes its magnetic order unreliable.", "r²SCAN+rVV10 can give a metal moments that are too large, or that the real one lacks, and can choose the wrong order."], "caution": "The crystal's structure or ground state is in some doubt; see the notes after the results.", "structure": {"cell": {"a": 8.268, "c": 21.873}, "sites": [["K", "3a", 0, 0, 0], ["K", "9e", 0.5, 0, 0], ["U", "3b", 0, 0, 0.5], ["Np", "9d", 0.5, 0, 0.5], ["S", "6c", 0, 0, 0.2362], ["S", "18h", 0.1663, 0.8337, 0.5698]], "relaxed_in": "r²SCAN+rVV10", "starting_structure": "a calculated one from the Alexandria database"}, "values": {"band_gap_eV": 0.54, "gap_type": null, "least_direct_gap_eV": null, "band_gap_with_spin_orbit_eV": null}, "ground_state": {"method": "r²SCAN+rVV10", "program": "dft", "energy_above_hull_meV_per_atom": 0, "band_gap_eV": 0.0, "band_gap_with_spin_orbit_eV": 0.0, "magnetic_order": "ferromagnetic", "kind_of_order_is_decided_in_this_method": false}, "notes_on_the_results": {"notes": ["The structure was relaxed as a metal's, since r²SCAN+rVV10 leaves it no gap.", "The remaining notes are on the crystal's structure and ground state.", "The magnetic order is undecided, since the lowest states are too close to rank with confidence.", "The ground state's bands, in r²SCAN+rVV10, touch or overlap only slightly, and that functional can close a real gap."]}, "run_times": {"this_property": ["HSE06 single point with band energies, 2 runs (16 atoms, 50 k-points, spin-polarised): 20 min (bands at 2 k-points) and 21 min (bands at 3 k-points) on 16 vCPUs (Intel Xeon).", "HSE06 single point with band energies (16 atoms, 50 k-points, bands at 2 k-points, spin-polarised): 18 min on 32 vCPUs (Intel Xeon).", "PBEsol+U single point, 2 runs (16 atoms, 9 k-points, spin-polarised): 19 s to 2.9 min each on 4 vCPUs (Intel Xeon).", "PBEsol+U search for the lowest filling of the orbitals (16 atoms, 9 k-points, spin-polarised, light settings): 3.5 min on 4 vCPUs (Intel Xeon).", "Together these used 21 vCPU-hours."]}}